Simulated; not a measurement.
{"formula": "ZnGa2S4", "space_group": "P-42m", "property": "spin–orbit splittings at the band edges", "method": {"name": "r²SCAN with spin–orbit coupling", "program": "dft", "known_error": "In our tests on 11 semiconductors with no atom heavier than tellurium, r²SCAN's split-off energies were typically 5% under the measured ones (in Carrier and Wei, arXiv:cond-mat/0403409), while its gaps are usually too narrow, and its spin splittings have had only one test against measurement (Sakano et al., arXiv:1205.3005)."}, "notes": ["The bands, and so the gap, were made self-consistent with spin–orbit coupling, with no atom moved.", "The remaining notes are on the crystal's structure and ground state.", "A real form can lie above another if it is made at high pressure or temperature. DFT can also misrank two forms, as r²SCAN puts rutile above anatase, and hcp Co above bcc.", "The gap in r²SCAN is typically 20 to 30% too narrow, by our tests."], "caution": "The crystal's structure or ground state is in some doubt; see the notes after the results.", "structure": {"cell": {"a": 5.191, "c": 5.387}, "sites": [["Zn", "1a", 0, 0, 0], ["Ga", "2f", 0.5, 0, 0.5], ["S", "4n", 0.2621, 0.2621, 0.2453]], "relaxed_in": "r²SCAN", "starting_structure": "a calculated one from the Materials Project"}, "values": {"r²SCAN_gap_without_the_coupling_eV": 2.54, "r²SCAN_gap_with_the_coupling_eV": 2.52, "valence_top_at": "Γ", "conduction_bottom_at": "Γ", "valence_spin_splitting_meV": 0, "valence_spin_splitting_coefficient_α_eV_Å": "under 0.05", "conduction_spin_splitting_meV": 0, "conduction_spin_splitting_coefficient_α_eV_Å": "under 0.05"}, "ground_state": {"method": "r²SCAN", "program": "dft", "energy_above_hull_meV_per_atom": 9, "magnetic_order": "none"}, "notes_on_the_results": {"notes": ["Without the coupling, the valence edge at Γ has three levels within 156 meV. With it, the second pair of levels there lies 37 meV lower than the first, and the third 187 meV lower. The closest fit to one threefold level has a split-off energy of 69 meV. That doesn't count as a value, since unrelated levels can fit an energy so far under their spread by chance.", "Without the coupling, the conduction edge isn't a threefold level that lies clear of the other bands, so it gets no split-off energy.", "Spins at the valence edge: the band's two branches lie within 1 meV of each other. Near Γ they have no splitting that is linear in k, or one with a coefficient under 0.05 eV Å.", "Spins at the conduction edge: the band's two branches lie within 1 meV of each other. Near Γ they have no splitting that is linear in k, or one with a coefficient under 0.05 eV Å.", "The remaining notes are on the crystal's structure and ground state.", "The crystal lies 9 meV per atom above another structure of this formula, one from the Materials Project in space group I-4."]}, "run_times": {"this_property": ["r²SCAN+SOC single point with band energies (7 atoms, 54 k-points, with a search for the band edges over many further k-points): 17 s on 16 vCPUs (AMD EPYC)."]}}